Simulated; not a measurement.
{"fragment": "CH3N(CH)CH2", "formula": "C3H6N", "face": "Ni₂Al₃(10-11)", "about": "Part of a network of reactions for the thermal atomic layer deposition of Ni2Al3 on itself. The slab was cut from the crystal at rev-vdW-DF2's lattice (a = 4.023, c = 4.895 Å), and is 8.5 Å thick, with its lowest 56% of atoms held and Al outermost. In rev-vdW-DF2 it had the lowest surface energy of 27 endings of 9 low-index faces that aren't polar, each in its smallest cell, at chemical potentials midway between those of the film's equilibria with its two neighbouring solids. In rev-vdW-DF2's tests of this slab with Cl, CO and an adatom, a finer k-mesh than the energies' moved an energy of adsorption by up to 0.01 eV (0.9%), a wider cell (where the site was the same) by 0.01 eV (0.9%), and more held layers by 0.04 eV (2.9%), where the percentages are of those energies' mean size.", "method": "Plane-wave PAW DFT. rev-vdW-DF2 made the structures and vibrations, from starts that learned potentials proposed, and r²SCAN+rVV10, optB88-vdW and RPBE are single points on those structures. optB88-vdW is close kin to rev-vdW-DF2, so their agreement shows little, and RPBE has no dispersion, so it binds large fragments too weakly. A star marks what is adsorbed. Each fragment is alone in its cell on a clean face, where a film that grows is crowded and rough. Energies are electronic, with no zero-point energy unless they say so. The slab is Al60Ni30, with its lowest 50 atoms held, in a cell of 1.21 nm² by 25 Å, with a dipole correction. Its k-mesh is 2×2 shifted for structures and 3×3 for energies, which are extrapolated from a Gaussian smearing of 0.2 eV. Each energy had a search for lower electronic states. rev-vdW-DF2's also tested for a magnet, and the other methods have spin only where it found one. Free molecules and solids were relaxed in rev-vdW-DF2 too, in cells and meshes of their own, and each method has one cutoff for them and the slab. Atoms count as bonded within 1.22 times the sum of their covalent radii plus 0.1 Å, and hollows of different stacking aren't told apart. Wavenumbers are with the slab held still, so by the reduced mass the stretch of a bond to one of its atoms is too low, by up to about half where that atom is much the lighter.", "search": "The learned potential PET-MAD relaxed 112 starts, which were made by docking it at random sites. It then tried 64 changes to the lowest. Another learned potential relaxed 144 more starts. DFT relaxed 3 of the proposed structures.", "known_errors": ["Against 9 binding energies of H, O and small molecules on Ru, Rh and Ir, derived from measurements, the mean absolute error was 0.33 eV (29% of the mean size) in rev-vdW-DF2, 0.49 (43%) in r²SCAN+rVV10, 0.33 (29%) in optB88-vdW and 0.29 (25%) in RPBE. In rev-vdW-DF2, all of them were too strong. RPBE's error is mostly that of NH₃ and two alkanes, which it binds too weakly or not at all. In rev-vdW-DF2, 7 differences between them of over 0.2 eV (0.61 on average) were 25% off, and 100% had the right sign. So rev-vdW-DF2 missed our pass mark (0.2 eV and 25%, with differences under 50% off and 85% right in sign). Trends between faces are barely tested. No measured case had a halogen, a precursor or a large ligand, or was on Mo or a compound.", "A random 75 early fragments were searched again, about three times as hard and from another seed. In rev-vdW-DF2 that found a state over 0.1 eV lower (3% of a mean formation energy) in 6 of them, by at most 0.8 eV. The larger ones among them had had about 50 to 65 starts on PET-MAD, where later ones have 112."], "first_starts_that_became_something_else_on_PET-MAD": {"cyclo[CH2CHN(CH3)]*": 2, "CH3N(CH)CH* + H*": 1}, "formation_energy_eV": {"reaction": "3 CH4(g) + NH3(g) → CH3N(CH)CH2* + 4.5 H2(g)", "rev-vdW-DF2": 2.07, "r²SCAN+rVV10": 2.37, "optB88-vdW": 1.94, "RPBE": 3.5, "range": "1.56 eV, 63% of their mean size (0.43 eV without RPBE)", "signs": "agree"}, "in_rev-vdW-DF2": {"bonded": "C to 2 Al; N to 1 Al; C to 1 Al", "bonds_to_the_slab_Å": {"C1–Al(s)": [1.96, 2.07], "N3–Al(s)": [2.08], "C4–Al(s)": [2.02]}, "own_bonds_Å": {"C1–N3": 1.5, "N3–C4": 1.5, "N3–C7": 1.48}, "bader_charge_e": -2.24, "bader_charges_e": {"C1": -1.05, "N3": -1.14, "C4": -0.35, "C7": 0.29}, "work_function_eV": {"clean": 3.87, "with_it": 3.52}, "largest_move_of_a_slab_atom_Å": 0.54, "poses_and_their_eV_above_it_on_the_structures_mesh": [["C to 2 Al; N to 1 Al; C to 1 Al", 0.0], ["C to 2 Al; N to 1 Al; C to 1 Al", 0.16], ["C to 2 Al; N to 1 Al; C to 1 Al", 0.17]], "structure_Å": "C1 0.00 0.00 1.39; H2 -0.64 0.09 2.30; N3 1.45 0.05 1.79; C4 1.85 1.47 2.06; H5 2.88 1.48 2.48; H6 1.17 1.89 2.82; C7 1.70 -0.82 2.95; H8 1.39 -1.85 2.71; H9 1.12 -0.46 3.82; H10 2.77 -0.81 3.20; Al(s) -0.87 1.29 0.02; Al(s) -0.41 -1.41 0.09; Al(s) 2.38 -0.61 0.06; Al(s) 1.81 2.28 0.22"}, "run_times": ["a search for a fragment's poses with the learned potential PET-MAD (100 atoms): 603 s on 16 vCPUs (Intel Xeon).", "relaxations with a learned potential, and not DFT (100 atoms): 26 s on one shared H100.", "rev-vdW-DF2 relaxation of a slab, 4 runs (90 to 100 atoms): 31 to 120 s each on 16 vCPUs (AMD EPYC, Intel Xeon).", "rev-vdW-DF2 single point on a slab, with a search for lower electronic states, 3 runs (90 to 100 atoms): 43 to 650 s each on 16 vCPUs (AMD EPYC, Intel Xeon).", "r²SCAN+rVV10 single point on a slab, with a search for lower electronic states, 2 runs (90 to 100 atoms): 135 to 182 s each on 16 vCPUs (AMD EPYC).", "optB88-vdW single point on a slab, with a search for lower electronic states, 2 runs (90 to 100 atoms): 32 to 79 s each on 16 vCPUs (AMD EPYC, Intel Xeon).", "RPBE single point on a slab, with a search for lower electronic states, 2 runs (90 to 100 atoms): 29 to 42 s each on 16 vCPUs (AMD EPYC).", "rev-vdW-DF2 force constants of an adsorbate by finite differences in the DFT code, 2 runs (100 atoms): 565 to 855 s each on 16 vCPUs (AMD EPYC, Intel Xeon)."]}